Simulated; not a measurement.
{"material": "Ru₂Si on AlGaSb₂(001)", "family": "semiconductors under one contact", "design": {"semiconductor": "AlGaSb2", "face": "(001)", "contact": "Ru2Si"}, "name": "Ru₂Si on AlGaSb₂(001)", "semiconductor": "AlGaSb2", "semiconductor_face": "(001)", "contact": "Ru2Si", "contact_structure": "Co₂Si type", "contact_space_group": "Pnma", "spin": "none, so any magnetic order is left out", "terminating_element": null, "segregated_element": null, "method": "Periodic cells of alternating semiconductor and contact, each with two interfaces and its own orientation of the contact, which takes the strain. The learned potential PET-MAD chose each cell's endings and arrangement. Our DFT code then relaxed all but the semiconductor's middle in r²SCAN (PAW, 480 eV). A barrier joins r²SCAN's Fermi level to the bulk's HSE06 band edges through the electrostatic potential in that middle, with spin–orbit coupling in the valence edge. It and the interface energy are means of the cell's two interfaces. The interface energy is against the bulk semiconductor and the strained contact, whose strain energy is the learned potential's, at the chemical potentials given, which are in the middle of any range that is left free, and against the pure element for any added atoms. That with no reservoir has each cell at the potentials that favour it least, of those that the two crystals allow with the difference between the two mixed elements held as given. A relaxation has settled once its forces are under 0.12 eV/Å and the next step promises under 0.03 eV, or once they are under 0.35 eV/Å and two steps have gained under 0.03 eV.", "check_against_measurements": {"summary": "The calculated electron barriers were compared with 84 published values, for cleanly laid metals and a few silicides on 16 semiconductors, and their difference between two semiconductors under one contact was 0.42 eV off (root mean square), or 0.38 eV without two partly finished cases. Diamond, SiC, GaN and ZnO were then set aside, as their barriers had been 0.6 to 1.2 eV off in separate checks of changing the contact, and on the other eleven it was 0.30 eV off, against 0.58 eV for predicting none, with barriers that were 0.16 eV too low on average, and nearly 0.4 eV on ZnS, ZnTe and CdTe. The difference between two contacts on one III–V crystal was worse than predicting none, and so was that between two nitrides or other such compounds on Si or Ge. On Ge, counting a later comparison, six of the seven contacts that were calculated under 0.35 eV measure 0.49 to 0.60. The ordered alloys, InAs, GaSb, AlSb, AlP, BP, BAs, BeTe, CdSe, the polar faces of CdS, compound contacts on any of these but Si and Ge, hole barriers, interface energies and the effect of changing the face are unchecked.", "properties": {"electron barrier": {"bar": "missed, with an error in a change of 0.42 eV, against a bar of 0.40 and 1.50 for predicting no change, once two partly finished cases are counted", "least_change_taken_as_resolved": "0.45 eV"}}, "failed": {"a barrier's change between two contacts on one III–V crystal": "an error in a change of 0.22 eV, against a bar of 0.40 and 0.17 for predicting no change", "a barrier's change between two nitrides or other such compounds on Si or Ge": "an error in a change of 0.36 eV, against a bar of 0.40 and 0.26 for predicting no change"}}, "notes": ["with one cell, the barrier is that of the arrangement found, and another search could give a different one", "every interface is clean and at 0 K; the search lets the outer 3 to 4 Å of each crystal mix, which for a reactive metal can take up most or all of the contact, as that may be only 11 Å thick", "the search is short and can miss the lowest arrangement, and the barriers have no image lowering or band bending", "the k-mesh is shifted to leave out the zone's centre, so states at a band's very edge aren't sampled; a negative barrier means that the Fermi level lies in the band, and its size is rough", "VASP supplied the band edges' small steps from the k-mesh to the true extrema, and the spin–orbit shift", "the two mixed elements' chemical potentials differ as the energies of formation of AlSb and GaSb do, or as nearly as the contact allows", "AlGaSb₂ is an ordered crystal, which stands for the alloy with equal parts", "a parent compound's calculated gap is 0.2 to 0.4 eV too narrow, so this crystal's is probably narrower than the real alloy's"], "caution": "Some of these results are doubtful; see the notes after them.", "electron_barrier_eV": 0.54, "hole_barrier_eV": 0.31, "hse06_band_gap_eV": 0.85, "interface_energy_J_per_m2": 1.0, "interface_energy_with_no_reservoir_J_per_m2": 1.05, "values_are": "means over the cells", "cells_without_a_result": 0, "barrier_standard_error_eV": 0.18, "barrier_standard_error_is": "from the difference between a cell's two interfaces", "chemical_potentials_against_the_elements_eV": {"Al": -0.3, "Ga": -0.23, "Sb": -0.23, "Ru": -0.3, "Si": -0.6}, "cells": [{"contact_face": "(010)", "contact_strains_percent": [1.7, -4.0], "area_angstrom2": 114.0, "formula": "Al30Ga26Ru96Sb53Si48", "electron_barrier_eV": 0.54, "hole_barrier_eV": 0.31, "interface_energy_J_per_m2": 1.0, "rough_electron_barriers_at_the_semiconductors_upper_and_lower_faces_from_the_field_in_its_middle_eV": [0.72, 0.36], "k_mesh": [4, 2, 1], "largest_force_eV_per_angstrom": 0.143, "relaxation_settled": true, "thickest_mixed_layer_angstrom": 0.0, "contact_atoms": 144, "contact_atoms_over_3.6_angstrom_from_the_semiconductors": 108, "structure_from_the_learned_potential": {"lattice_angstrom": [[8.716, 0.0, 0.0], [0.0, 13.075, 0.0], [-0.082, 3.532, 43.828]], "species": ["Ru", "Ru", "Ru", "Ru", "Ru", "Ru", "Ru", "Ru", "Si", "Si", "Si", "Ru", "Ru", "Si", "Si", "Si", "Ru", "Ru", "Si", "Ru", "Si", "Ru", "Si", "Ru", "Si", "Si", "Ru", "Si", "Ru", "Ru", "Ru", "Ru", "Ru", "Ru", "Ru", "Ru", "Al", "Al", "Al", "Sb", "Al", "Sb", "Sb", "Ga", "Al", "Al", "Sb", "Sb", "Sb", "Sb", "Sb", "Sb", "Sb", "Ga", "Ga", "Ga", "Ga", "Ga", "Ga", "Sb", "Sb", "Sb", "Sb", "Sb", "Sb", "Al", "Al", "Al", "Al", "Al", "Al", "Sb", "Sb", "Sb", "Sb", "Sb", "Sb", "Ga", "Ga", "Ga", "Ga", "Ga", "Ga", "Sb", "Sb", "Sb", "Sb", "Sb", "Sb", "Al", "Al", "Al", "Al", "Al", "Al", "Sb", "Sb", "Sb", "Sb", "Sb", "Sb", "Ga", "Ga", "Ga", "Ga", "Ga", "Ga", "Sb", "Sb", "Sb", "Sb", "Sb", "Sb", "Al", "Al", "Al", "Al", "Al", "Al", "Sb", "Sb", "Sb", "Sb", "Sb", "Sb", "Ga", "Ga", "Ga", "Ga", "Ga", "Ga", "Sb", "Sb", "Sb", "Sb", "Sb", "Sb", "Al", "Al", "Al", "Al", "Al", "Al", "Sb", "Ga", "Ru", "Ru", "Ru", "Ru", "Ru", "Ru", "Ru", "Ru", "Si", "Si", "Si", "Si", "Si", "Ru", "Si", "Ru", "Ru", "Ru", "Si", "Si", "Ru", "Ru", "Si", "Si", "Si", "Ru", "Ru", "Ru", "Si", "Ru", "Ru", "Ru", "Ru", "Ru", "Ru", "Ru", "Si", "Si", "Si", "Ru", "Ru", "Ru", "Ru", "Ru", "Ru", "Ru", "Ru", "Ru", "Si", "Si", "Si", "Ru", "Ru", "Ru", "Ru", "Ru", "Ru", "Si", "Si", "Si", "Ru", "Ru", "Ru", "Si", "Si", "Si", "Ru", "Ru", "Ru", "Ru", "Ru", "Ru", "Si", "Si", "Si", "Ru", "Ru", "Ru", "Ru", "Ru", "Ru", "Ru", "Ru", "Ru", "Si", "Si", "Si", "Ru", "Ru", "Ru", "Ru", "Ru", "Ru", "Si", "Si", "Si", "Ru", "Ru", "Ru", "Si", "Si", "Si", "Ru", "Ru", "Ru", "Ru", "Ru", "Ru"], "cartesian_positions_angstrom": [[1.422, 11.662, -15.75], [4.174, 3.443, -15.73], [7.012, 12.176, -15.722], [7.213, 3.014, -15.63], [1.089, 7.99, -15.582], [4.475, 7.29, -15.567], [6.189, 9.543, -15.616], [7.24, 7.072, -15.614], [3.183, 9.268, -15.516], [2.795, 5.473, -15.51], [5.98, 5.057, -15.545], [0.409, 5.213, -15.586], [1.393, 2.732, -15.582], [0.216, 0.669, -15.508], [8.491, 9.963, -15.516], [5.597, 1.166, -15.466], [3.216, 0.823, -15.51], [4.256, 11.402, -15.422], [2.526, 12.124, -13.728], [7.359, 0.9, -13.668], [6.149, 11.28, -13.652], [1.865, 9.81, -13.584], [3.315, 2.666, -13.669], [8.575, 11.617, -13.545], [0.396, 6.743, -13.665], [5.855, 7.183, -13.615], [4.483, 5.23, -13.584], [8.508, 3.004, -13.655], [5.64, 2.842, -13.436], [2.686, 7.114, -13.498], [7.337, 5.146, -13.46], [7.775, 8.816, -13.39], [4.6, 0.188, -13.183], [4.788, 9.259, -13.292], [1.688, 4.393, -13.19], [1.495, 1.225, -13.106], [4.17, 11.212, -11.871], [0.273, 10.153, -11.617], [5.978, 1.45, -11.403], [5.828, 4.44, -11.4], [7.702, 6.743, -11.497], [8.48, 13.112, -11.441], [2.809, 8.608, -11.436], [3.197, 0.914, -11.311], [2.832, 5.678, -11.408], [1.342, 3.0, -11.21], [6.334, 9.084, -11.059], [4.543, 6.465, -9.366], [0.517, 6.558, -9.342], [4.323, 2.083, -9.224], [8.348, 2.391, -9.256], [3.663, 10.921, -9.166], [0.709, 10.901, -9.042], [0.039, 0.177, -7.742], [8.699, 4.512, -7.724], [8.765, 8.624, -7.719], [4.33, -0.022, -7.664], [4.348, 4.405, -7.701], [4.313, 8.641, -7.739], [6.537, 13.075, -6.152], [6.537, 4.358, -6.152], [6.537, 8.716, -6.152], [2.179, 0.0, -6.152], [2.179, 4.358, -6.152], [2.179, 8.716, -6.152], [6.537, 10.896, -4.608], [6.537, 2.179, -4.608], [6.537, 6.537, -4.608], [2.179, 10.896, -4.608], [2.179, 2.179, -4.608], [2.179, 6.537, -4.608], [0.0, 10.896, -3.064], [8.716, 2.179, -3.064], [8.716, 6.537, -3.064], [4.358, 10.896, -3.064], [4.358, 2.179, -3.064], [4.358, 6.537, -3.064], [0.0, 0.0, -1.532], [8.716, 4.358, -1.532], [8.716, 8.716, -1.532], [4.358, 0.0, -1.532], [4.358, 4.358, -1.532], [4.358, 8.716, -1.532], [6.537, 13.075, 0.0], [6.537, 4.358, 0.0], [6.537, 8.716, 0.0], [2.179, 0.0, 0.0], [2.179, 4.358, 0.0], [2.179, 8.716, 0.0], [6.537, 10.896, 1.544], [6.537, 2.179, 1.544], [6.537, 6.537, 1.544], [2.179, 10.896, 1.544], [2.179, 2.179, 1.544], [2.179, 6.537, 1.544], [0.0, 10.896, 3.088], [8.716, 2.179, 3.088], [8.716, 6.537, 3.088], [4.358, 10.896, 3.088], [4.358, 2.179, 3.088], [4.358, 6.537, 3.088], [0.0, 0.0, 4.62], [8.716, 4.358, 4.62], [8.716, 8.716, 4.62], [4.358, 0.0, 4.62], [4.358, 4.358, 4.62], [4.358, 8.716, 4.62], [6.537, 13.075, 6.152], [6.537, 4.358, 6.152], [6.537, 8.716, 6.152], [2.179, 0.0, 6.152], [2.179, 4.358, 6.152], [2.179, 8.716, 6.152], [6.567, 10.902, 7.682], [6.596, 2.184, 7.703], [6.575, 6.527, 7.693], [2.125, 10.908, 7.692], [2.153, 2.176, 7.718], [2.118, 6.526, 7.682], [4.338, 6.481, 9.118], [4.352, 10.945, 9.13], [4.389, 2.172, 9.17], [8.712, 6.474, 9.319], [8.692, 10.93, 9.3], [8.724, 2.19, 9.354], [4.284, 8.705, 10.518], [4.416, 4.337, 10.697], [4.384, 0.016, 10.72], [8.667, 8.703, 10.792], [0.005, 0.007, 10.926], [8.731, 4.339, 11.006], [6.316, 8.724, 12.157], [2.261, 8.727, 12.213], [2.293, 0.054, 12.283], [2.381, 4.358, 12.424], [6.429, 4.35, 12.404], [6.454, 13.044, 12.464], [5.887, 6.647, 13.839], [2.78, 10.993, 13.858], [2.728, 6.595, 13.9], [5.804, 2.152, 13.922], [2.803, 2.148, 13.939], [5.782, 10.833, 13.932], [8.684, 10.321, 13.936], [0.03, 7.123, 14.154], [6.143, 0.042, 15.559], [4.252, 6.965, 15.789], [4.223, 10.871, 15.874], [3.129, 4.315, 15.605], [4.302, 1.921, 15.897], [1.188, 11.513, 15.931], [7.235, 6.486, 16.005], [6.98, 2.798, 16.008], [8.397, 0.449, 15.982], [0.263, 4.18, 16.052], [3.099, 12.994, 16.039], [2.78, 8.969, 16.017], [5.982, 8.599, 16.015], [1.44, 2.025, 16.019], [5.49, 4.763, 15.993], [0.371, 8.761, 16.02], [7.15, 10.627, 16.04], [1.398, 6.273, 16.07], [3.267, 5.886, 17.847], [6.131, 1.581, 17.896], [4.535, 8.802, 17.989], [4.555, 12.89, 17.935], [0.248, 10.354, 17.953], [2.916, 2.082, 17.96], [5.734, 10.848, 17.979], [7.638, 12.438, 17.98], [2.637, 10.639, 18.085], [7.53, 4.503, 18.082], [8.671, 6.598, 18.02], [1.683, 4.112, 17.963], [4.786, 3.658, 17.96], [1.656, 0.09, 18.092], [5.587, 6.31, 18.111], [7.293, 8.541, 18.024], [8.494, 1.976, 18.125], [2.002, 7.963, 18.086], [8.502, 0.523, 20.073], [2.716, 9.227, 20.107], [5.607, 4.869, 20.064], [4.242, 1.831, 20.048], [7.131, 10.562, 20.058], [1.317, 6.185, 20.042], [1.591, 2.181, 20.068], [4.473, 10.898, 20.048], [7.35, 6.578, 20.088], [0.9, 11.48, 20.059], [3.839, 7.092, 20.044], [6.717, 2.755, 20.027], [3.039, 12.797, 20.008], [5.885, 8.484, 20.056], [0.143, 4.061, 20.019], [3.261, 4.425, 20.112], [6.161, 0.059, 20.126], [0.352, 8.782, 20.028], [2.642, 10.685, 22.055], [5.553, 6.307, 22.113], [8.463, 1.959, 22.079], [2.923, 2.189, 22.099], [5.792, 10.925, 22.121], [0.018, 6.526, 22.094], [4.349, 12.876, 22.105], [7.3, 8.5, 22.097], [1.462, 4.141, 22.109], [6.097, 1.497, 22.116], [0.288, 10.191, 22.119], [3.169, 5.874, 22.121], [4.909, 3.604, 22.094], [7.824, 12.304, 22.114], [1.968, 7.986, 22.107], [1.657, 0.12, 22.082], [4.563, 8.842, 22.099], [7.477, 4.471, 22.067], [8.564, 0.443, 24.077], [2.672, 9.237, 24.138], [5.61, 4.823, 24.108], [4.241, 1.856, 24.163], [7.111, 10.561, 24.159], [1.322, 6.198, 24.166], [1.574, 2.194, 24.129], [4.384, 10.944, 24.158], [7.384, 6.536, 24.12], [0.997, 11.401, 24.151], [3.822, 7.13, 24.122], [6.752, 2.755, 24.115], [2.971, 12.887, 24.135], [5.908, 8.444, 24.128], [0.082, 4.106, 24.143], [3.252, 4.39, 24.162], [6.158, 0.03, 24.167], [0.33, 8.733, 24.2], [2.631, 10.617, 26.233], [5.545, 6.263, 26.014], [8.424, 1.89, 26.006], [2.923, 2.198, 26.228], [5.782, 10.971, 26.201], [-0.028, 6.583, 26.231], [4.313, 12.881, 26.223], [7.247, 8.505, 26.199], [1.442, 4.136, 26.196], [6.049, 1.459, 26.16], [0.29, 10.184, 26.223], [3.18, 5.784, 26.18], [4.912, 3.591, 26.296], [7.854, 12.303, 26.191], [2.059, 7.924, 26.217], [1.653, 0.117, 26.145], [4.58, 8.859, 26.141], [7.475, 4.486, 26.169]]}, "structure_relaxed_in_r2scan": {"lattice_angstrom": [[8.716, 0.0, 0.0], [0.0, 13.075, 0.0], [-0.114, 3.538, 43.91]], "species": ["Ru", "Ru", "Ru", "Ru", "Ru", "Ru", "Ru", "Ru", "Si", "Si", "Si", "Ru", "Ru", "Si", "Si", "Si", "Ru", "Ru", "Si", "Ru", "Si", "Ru", "Si", "Ru", "Si", "Si", "Ru", "Si", "Ru", "Ru", "Ru", "Ru", "Ru", "Ru", "Ru", "Ru", "Al", "Al", "Al", "Sb", "Al", "Sb", "Sb", "Ga", "Al", "Al", "Sb", "Sb", "Sb", "Sb", "Sb", "Sb", "Sb", "Ga", "Ga", "Ga", "Ga", "Ga", "Ga", "Sb", "Sb", "Sb", "Sb", "Sb", "Sb", "Al", "Al", "Al", "Al", "Al", "Al", "Sb", "Sb", "Sb", "Sb", "Sb", "Sb", "Ga", "Ga", "Ga", "Ga", "Ga", "Ga", "Sb", "Sb", "Sb", "Sb", "Sb", "Sb", "Al", "Al", "Al", "Al", "Al", "Al", "Sb", "Sb", "Sb", "Sb", "Sb", "Sb", "Ga", "Ga", "Ga", "Ga", "Ga", "Ga", "Sb", "Sb", "Sb", "Sb", "Sb", "Sb", "Al", "Al", "Al", "Al", "Al", "Al", "Sb", "Sb", "Sb", "Sb", "Sb", "Sb", "Ga", "Ga", "Ga", "Ga", "Ga", "Ga", "Sb", "Sb", "Sb", "Sb", "Sb", "Sb", "Al", "Al", "Al", "Al", "Al", "Al", "Sb", "Ga", "Ru", "Ru", "Ru", "Ru", "Ru", "Ru", "Ru", "Ru", "Si", "Si", "Si", "Si", "Si", "Ru", "Si", "Ru", "Ru", "Ru", "Si", "Si", "Ru", "Ru", "Si", "Si", "Si", "Ru", "Ru", "Ru", "Si", "Ru", "Ru", "Ru", "Ru", "Ru", "Ru", "Ru", "Si", "Si", "Si", "Ru", "Ru", "Ru", "Ru", "Ru", "Ru", "Ru", "Ru", "Ru", "Si", "Si", "Si", "Ru", "Ru", "Ru", "Ru", "Ru", "Ru", "Si", "Si", "Si", "Ru", "Ru", "Ru", "Si", "Si", "Si", "Ru", "Ru", "Ru", "Ru", "Ru", "Ru", "Si", "Si", "Si", "Ru", "Ru", "Ru", "Ru", "Ru", "Ru", "Ru", "Ru", "Ru", "Si", "Si", "Si", "Ru", "Ru", "Ru", "Ru", "Ru", "Ru", "Si", "Si", "Si", "Ru", "Ru", "Ru", "Si", "Si", "Si", "Ru", "Ru", "Ru", "Ru", "Ru", "Ru"], "cartesian_positions_angstrom": [[1.48, 11.683, -15.834], [4.223, 3.46, -15.811], [7.017, 12.22, -15.818], [7.253, 3.011, -15.73], [1.132, 8.002, -15.678], [4.544, 7.273, -15.713], [6.21, 9.566, -15.67], [7.301, 7.099, -15.753], [3.242, 9.251, -15.582], [2.821, 5.499, -15.598], [6.057, 5.082, -15.67], [0.44, 5.225, -15.679], [1.422, 2.748, -15.661], [0.246, 0.675, -15.603], [8.536, 9.97, -15.597], [5.601, 1.194, -15.534], [3.239, 0.842, -15.578], [4.272, 11.429, -15.512], [2.54, 12.106, -13.794], [7.366, 0.893, -13.771], [6.159, 11.282, -13.778], [1.874, 9.802, -13.703], [3.349, 2.642, -13.757], [8.574, 11.575, -13.64], [0.551, 6.725, -13.75], [5.86, 7.176, -13.744], [4.551, 5.201, -13.721], [8.514, 3.011, -13.758], [5.678, 2.833, -13.494], [2.814, 7.141, -13.632], [7.42, 5.197, -13.542], [7.855, 8.705, -13.479], [4.56, 0.208, -13.24], [4.865, 9.265, -13.33], [1.699, 4.381, -13.303], [1.492, 1.207, -13.18], [4.303, 11.231, -11.888], [0.25, 10.146, -11.69], [5.969, 1.434, -11.467], [5.857, 4.508, -11.473], [7.83, 6.734, -11.573], [8.401, 13.079, -11.535], [2.831, 8.67, -11.567], [3.15, 0.885, -11.341], [3.086, 5.602, -11.687], [1.328, 3.006, -11.318], [6.406, 8.98, -11.101], [3.505, 6.411, -9.151], [0.503, 6.597, -9.17], [4.413, 2.026, -9.26], [8.382, 2.419, -9.298], [3.687, 10.912, -9.183], [0.738, 10.927, -9.106], [0.05, 0.185, -7.771], [8.724, 4.43, -7.664], [8.767, 8.755, -7.666], [4.334, -0.052, -7.647], [4.31, 4.283, -7.714], [4.293, 8.683, -7.751], [6.537, 13.075, -6.152], [6.537, 4.358, -6.152], [6.537, 8.716, -6.152], [2.179, 0.0, -6.152], [2.179, 4.358, -6.152], [2.179, 8.716, -6.152], [6.537, 10.896, -4.608], [6.537, 2.179, -4.608], [6.537, 6.537, -4.608], [2.179, 10.896, -4.608], [2.179, 2.179, -4.608], [2.179, 6.537, -4.608], [0.0, 10.896, -3.064], [8.716, 2.179, -3.064], [8.716, 6.537, -3.064], [4.358, 10.896, -3.064], [4.358, 2.179, -3.064], [4.358, 6.537, -3.064], [0.0, 0.0, -1.532], [8.716, 4.358, -1.532], [8.716, 8.716, -1.532], [4.358, 0.0, -1.532], [4.358, 4.358, -1.532], [4.358, 8.716, -1.532], [6.537, 13.075, 0.0], [6.537, 4.358, 0.0], [6.537, 8.716, 0.0], [2.179, 0.0, 0.0], [2.179, 4.358, 0.0], [2.179, 8.716, 0.0], [6.537, 10.896, 1.544], [6.537, 2.179, 1.544], [6.537, 6.537, 1.544], [2.179, 10.896, 1.544], [2.179, 2.179, 1.544], [2.179, 6.537, 1.544], [0.0, 10.896, 3.088], [8.716, 2.179, 3.088], [8.716, 6.537, 3.088], [4.358, 10.896, 3.088], [4.358, 2.179, 3.088], [4.358, 6.537, 3.088], [0.0, 0.0, 4.62], [8.716, 4.358, 4.62], [8.716, 8.716, 4.62], [4.358, 0.0, 4.62], [4.358, 4.358, 4.62], [4.358, 8.716, 4.62], [6.537, 13.075, 6.152], [6.537, 4.358, 6.152], [6.537, 8.716, 6.152], [2.179, 0.0, 6.152], [2.179, 4.358, 6.152], [2.179, 8.716, 6.152], [6.566, 10.901, 7.691], [6.594, 2.182, 7.704], [6.577, 6.526, 7.699], [2.133, 10.91, 7.702], [2.15, 2.173, 7.725], [2.126, 6.524, 7.689], [4.343, 6.472, 9.129], [4.356, 10.921, 9.153], [4.39, 2.153, 9.171], [8.716, 6.487, 9.324], [8.696, 10.929, 9.312], [8.716, 2.177, 9.362], [4.278, 8.682, 10.543], [4.414, 4.317, 10.683], [4.366, -0.001, 10.713], [8.683, 8.714, 10.808], [-0.003, -0.002, 10.951], [8.716, 4.338, 10.976], [6.33, 8.732, 12.182], [2.26, 8.716, 12.262], [2.298, 0.059, 12.3], [2.36, 4.338, 12.368], [6.423, 4.347, 12.394], [6.43, 13.034, 12.466], [5.928, 6.629, 13.834], [2.764, 11.003, 13.896], [2.759, 6.502, 13.906], [5.861, 2.139, 13.952], [2.77, 2.168, 13.962], [5.766, 10.834, 13.97], [8.673, 10.365, 13.982], [0.097, 7.17, 14.188], [6.097, 0.048, 15.586], [4.294, 6.989, 15.769], [4.187, 10.902, 15.914], [3.107, 4.321, 15.704], [4.309, 1.966, 15.918], [1.133, 11.606, 15.985], [7.278, 6.414, 16.013], [6.998, 2.87, 16.033], [8.324, 0.53, 15.991], [0.282, 4.234, 16.02], [3.092, 13.043, 16.044], [2.757, 8.963, 16.06], [6.062, 8.558, 16.026], [1.44, 2.029, 16.063], [5.436, 4.779, 16.021], [0.376, 8.804, 16.058], [7.113, 10.642, 16.067], [1.458, 6.333, 16.123], [3.293, 5.877, 17.848], [6.184, 1.543, 17.879], [4.543, 8.78, 17.977], [4.512, 12.931, 17.958], [0.25, 10.342, 17.982], [2.891, 2.124, 18.003], [5.702, 10.864, 18.016], [7.653, 12.416, 17.996], [2.642, 10.63, 18.091], [7.519, 4.465, 18.136], [8.673, 6.568, 18.057], [1.608, 4.168, 17.989], [4.838, 3.6, 17.998], [1.667, 0.084, 18.146], [5.612, 6.298, 18.1], [7.294, 8.53, 18.054], [8.532, 1.977, 18.128], [2.007, 7.976, 18.162], [8.511, 0.529, 20.083], [2.7, 9.257, 20.168], [5.625, 4.869, 20.078], [4.256, 1.877, 20.09], [7.139, 10.598, 20.078], [1.342, 6.231, 20.089], [1.59, 2.207, 20.087], [4.452, 10.89, 20.056], [7.373, 6.569, 20.109], [0.934, 11.464, 20.082], [3.861, 7.105, 20.025], [6.747, 2.736, 20.047], [3.062, 12.842, 20.04], [5.904, 8.504, 20.059], [0.15, 4.122, 20.06], [3.264, 4.437, 20.098], [6.154, 0.074, 20.104], [0.328, 8.782, 20.054], [2.653, 10.689, 22.124], [5.568, 6.299, 22.126], [8.48, 1.959, 22.101], [2.924, 2.192, 22.112], [5.796, 10.911, 22.108], [0.017, 6.528, 22.114], [4.351, 12.884, 22.11], [7.286, 8.511, 22.111], [1.46, 4.162, 22.122], [6.112, 1.487, 22.122], [0.288, 10.197, 22.118], [3.184, 5.87, 22.1], [4.916, 3.61, 22.107], [7.815, 12.333, 22.11], [1.975, 8.001, 22.142], [1.667, 0.114, 22.094], [4.569, 8.818, 22.098], [7.481, 4.455, 22.087], [8.531, 0.484, 24.094], [2.685, 9.24, 24.159], [5.598, 4.827, 24.129], [4.242, 1.88, 24.17], [7.134, 10.598, 24.143], [1.326, 6.239, 24.177], [1.57, 2.196, 24.13], [4.437, 10.928, 24.158], [7.385, 6.538, 24.124], [0.975, 11.435, 24.149], [3.838, 7.107, 24.118], [6.761, 2.74, 24.123], [2.995, 12.877, 24.146], [5.916, 8.483, 24.138], [0.086, 4.136, 24.148], [3.23, 4.397, 24.155], [6.132, 0.029, 24.156], [0.324, 8.759, 24.195], [2.656, 10.63, 26.2], [5.551, 6.263, 26.03], [8.454, 1.916, 26.043], [2.902, 2.205, 26.207], [5.804, 10.943, 26.179], [-0.042, 6.568, 26.227], [4.327, 12.896, 26.237], [7.254, 8.525, 26.184], [1.42, 4.173, 26.2], [6.06, 1.467, 26.149], [0.293, 10.217, 26.207], [3.168, 5.804, 26.182], [4.883, 3.598, 26.307], [7.84, 12.362, 26.188], [2.034, 7.948, 26.217], [1.664, 0.099, 26.136], [4.565, 8.827, 26.124], [7.461, 4.47, 26.162]]}}], "notes_on_the_results": {"notes": ["along (001) this ordered alloy is a stack of pure planes, and the search tried only three of each face's four endings, so which parent compound's layer meets the contact, and a surplus of up to a plane, may come from that limit or from only a slight preference"]}, "run_times": ["structure search with the learned potential PET-MAD (253 atoms): 996 s on 16 vCPUs (Intel Xeon).", "r²SCAN relaxation in our DFT code (253 atoms): 1,180 s on 60 vCPUs (AMD EPYC).", "r²SCAN single point in our DFT code (253 atoms): 777 s on 60 vCPUs (AMD EPYC)."]}